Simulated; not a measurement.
{"formula": "LiDyO2", "space_group": "P2_1/c", "property": "elastic stiffness", "method": {"name": "r²SCAN, from the stresses under strains of about 1% with the atoms relaxed, at 0 K", "program": "our DFT code", "known_error": "In our tests of r²SCAN on semiconductors and insulators without moments, the bulk modulus was typically 6% from the measured one (167 crystals), and the shear modulus 4%, mostly too high (57)."}, "notes": ["The constants are the independent ones, in Voigt's notation, with x along a and y in the plane of a and b.", "The first three moduli are a polycrystal's, as Hill's means of Reuss's and Voigt's bounds, and they give the sound speeds and the Debye temperature. The hydrostatic bulk modulus is a single crystal's, in the limit of zero pressure. The minimum conductivity is Cahill's estimate of what vibrations alone would carry in the same solid fully disordered, at high temperature, and isn't the crystal's.", "An elastically stable crystal can still have unstable vibrations.", "With 4f held in the core, any softening from those electrons' order or their response to a strain is left out. In our tests on 19 such crystals of trivalent lanthanides, eight of them elements, the bulk modulus was typically 4% from the measured one.", "The remaining notes are on the crystal's structure and ground state.", "A real form can lie above another if it is made at high pressure or temperature. DFT can also misrank two forms, as r²SCAN puts rutile above anatase, and hcp Co above bcc.", "Dy is calculated as trivalent, with its 4f electrons held in the core, so their moment and levels are left out. Its PAW file is pslibrary's, regenerated with an added f projector that was set by agreement with VASP.", "The gap in r²SCAN is usually too narrow, but the 4f levels that are left out, above all Pr's and Tb's, can really lie inside a wide gap, and make the real one narrower still."], "caution": "The crystal's structure or ground state is in some doubt; see the notes after the results.", "values": {"bulk_modulus_GPa": 116, "shear_modulus_GPa": 50.7, "young_modulus_GPa": 133, "poisson_ratio": 0.31, "elastically_stable": true, "elastic_constants_GPa": {"C11": 155, "C12": 82.5, "C13": 92.6, "C22": 203, "C23": 99.6, "C33": 198, "C44": 57.7, "C55": 63.0, "C66": 49.4, "C15": 35.9, "C25": 4.1, "C35": 25.1, "C46": 0.0}, "density_g_per_cm3": 6.46, "hydrostatic_bulk_modulus_GPa": 110, "bulk_modulus_bounds_GPa": [110, 123], "shear_modulus_bounds_GPa": [48.6, 52.7], "universal_anisotropy_index": 0.55, "bulk_over_shear_modulus": 2.29, "young_moduli_along_x_y_z_GPa": [92.1, 136, 125], "linear_compressibilities_along_x_y_z_per_TPa": [4.97, 1.87, 2.28], "longitudinal_sound_speed_km_per_s": 5.33, "transverse_sound_speed_km_per_s": 2.8, "mean_sound_speed_km_per_s": 3.13, "debye_temperature_K": 397, "minimum_lattice_thermal_conductivity_W_per_m_K": 1.1}, "structure": {"cell": {"a": 6.207, "b": 6.085, "c": 6.314, "beta": 119.75}, "sites": [["Li", "4e", 0.2018, 0.1594, 0.4251], ["Dy", "4e", 0.2696, 0.6321, 0.526], ["O", "4e", 0.0491, 0.6068, 0.7365], ["O", "4e", 0.4834, 0.1784, 0.1436]], "relaxed_in": "r²SCAN", "starting_structure": "a calculated one from the Materials Project"}, "ground_state": {"method": "r²SCAN", "program": "our DFT code", "energy_above_hull_meV_per_atom": 13, "magnetic_order_without_4f_moments": "none"}, "notes_on_the_results": {"notes": ["The remaining notes are on the crystal's structure and ground state.", "The crystal lies 13 meV per atom above another structure of this formula, one from the Materials Project in space group Pnma."]}, "run_times": {"this_property": ["Our DFT code, r²SCAN relaxation in a fixed cell for the elastic constants, 9 runs (16 atoms, 90 k-points): from 10 s (4 steps) to 18 s (5 steps) on 16 vCPUs (AMD EPYC), summing to 2.0 min."]}}